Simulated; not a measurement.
{"formula": "NiRhZnIn", "space_group": "Pmmm", "property": "electric field gradients and quadrupole couplings", "method": {"name": "r²SCAN", "program": "our DFT code", "known_error": "In our tests on 74 crystals, 83 quadrupole couplings of various elements lay typically 10% from the measured ones, and within 25% four times in five, though small ones can be far off."}, "notes": ["The gradients are for atoms at rest. Vzz is the tensor's principal value of largest size. A coupling is the size of eQVzz/h, for the isotope's tabulated quadrupole moment Q (Stone, IAEA, INDC(NDS)-0833, 2021).", "Spin–orbit coupling is left out, which can move the gradients at and beside In. In our tests it moved some heavy elements' by next to nothing, and Bi's in Bi₂Se₃ by over half.", "The gradient at Ni is less sure than the known error says. In our repeats of gradients over 0.3 × 10²¹ V/m² that passed our other checks, our DFT code's and VASP's sizes differed by over a quarter at 17 of 48 sites of Ni and 12 of 44 of Ir, against 4% of all others."], "caution": "Some of these results are doubtful; see the notes after them.", "values": {"sites": {"Ni": {"Vzz_1e21_V_per_m2": 2.83, "asymmetry": 0.42, "isotope": "61Ni", "quadrupole_coupling_size_MHz": 11.1, "highest_NQR_line_MHz": 5.7}, "Rh": {"Vzz_1e21_V_per_m2": 2.74, "asymmetry": 0.78}, "Zn": {"Vzz_1e21_V_per_m2": 3.12, "asymmetry": 0.2, "isotope": "67Zn", "quadrupole_coupling_size_MHz": 9.22, "highest_NQR_line_MHz": 2.74}, "In": {"Vzz_1e21_V_per_m2": 5.11, "asymmetry": 0.09, "Vzz_axis": "along b", "isotope": "115In", "quadrupole_coupling_size_MHz": 95.3, "highest_NQR_line_MHz": 15.9}}}, "structure": {"cell": {"a": 3.377, "b": 4.053, "c": 4.163}, "sites": [["Ni", "1a", 0, 0, 0], ["Rh", "1g", 0, 0.5, 0.5], ["Zn", "1d", 0.5, 0, 0.5], ["In", "1f", 0.5, 0.5, 0]], "relaxed_in": "r²SCAN", "starting_structure": "a calculated one from the Alexandria database"}, "ground_state": {"method": "r²SCAN", "program": "our DFT code", "energy_above_hull_meV_per_atom": 65, "magnetic_order": "none"}, "repeats": [{"of": "a calculation of field gradients", "report": ["Electric field gradients at In, by VASP in r²SCAN, for the crystal at rest. Vzz is the tensor's principal value of largest size, in 10²¹ V/m², and η its asymmetry. C_Q is the size of eQVzz/h, for ¹¹⁵In, which has spin 9/2 and Q = +772 mb. Every atom is held where it was in our DFT code's calculation of the field gradients.", "In: Vzz = +4.71 along b and η = 0.13, so ¹¹⁵In has C_Q = 87.9 MHz and its highest NQR line at 14.6 MHz.", "Vzz at other sites: Ni +2.72, Rh +2.90, Zn +2.88.", "Spin–orbit coupling is left out, which can move the gradients at and beside In.", "In our tests in r²SCAN, gradients of over 10²¹ V/m² differed between the two codes by 2.5% in the median, and by 14% or more at one site in ten.", "The number of sites follows from the structure, which the repeat holds, so it isn't checked."]}], "notes_on_the_results": {"notes": ["By Löwdin's projections, In's p orbital along the axis of Vzz holds 0.89 electrons, and the two across it 0.84 each on average. These counts move charge from anions to cations, so they compare only between sites with like neighbours, and to about 0.03 electron. In our tests an imbalance of under 0.2 electron followed the gradient poorly.", "At Ni, Rh and Zn, a coarser mesh of k-points may change the gradient by up to a quarter, or by 0.04 × 10²¹ V/m² where it is small."]}, "run_times": {"this_property": ["Our DFT code, r²SCAN single point with electric field gradients, 2 runs (4 atoms): 17 s (6,664 k-points) and 32 s (17,328 k-points) on 16 vCPUs (AMD EPYC).", "Our DFT code, r²SCAN single point (4 atoms, 3,696 k-points): 43 s on 4 vCPUs (AMD EPYC).", "Together these used 16 vCPU-minutes."]}}